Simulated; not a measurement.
{"title": "SiH₄(g) + H* → SiH₃* + H₂(g), at a surface Si atom on H-covered Si(001)-2×1, strained by +1.5% in its plane", "sort": "exchange with a surface group", "process": "epitaxy on Si from the vapour, or its doping, pretreatment or contamination", "equation": "SiH₄(g) + H* → SiH₃* + H₂(g)", "surface": "H-covered Si(001)-2×1, strained by +1.5% in its plane: rows of dimers, eight to a cell. Each dangling bond bears H. The site is a surface Si atom. In the equation, * marks a group on the surface.", "molecules": ["silane"], "series": [{"series": "exchange with a surface group, as the strain changes (reaction: SiH₄(g) + H* → SiH₃* + H₂(g); crystal: Si; face: (001)-2×1; cover of the other sites: H; at a surface Si atom)", "what_changes": "the strain", "here": "strained by +1.5% in its plane"}, {"series": "exchange with a surface group, as the reaction changes (crystal: Si; face: (001)-2×1; cover of the other sites: H; strain: strained by +1.5% in its plane; at a surface Si atom)", "what_changes": "the reaction", "here": "SiH₄(g) + H* → SiH₃* + H₂(g)"}], "method": {"slab": "The slab has 7 atomic layers, and was built, before its strain, at the bulk's r²SCAN+rVV10 lattice constants. Its lowest two layers are held, as is the underside's ending of H. The top's reconstruction and cover were chosen, and weren't tested against others. For this record DFT relaxed all but the 64 held atoms of the slab's 160 (Si₁₁₂H₄₈), in a periodic cell of 15.61 by 15.61 Å at 90° (2.44 nm²) that is 30 Å high.", "dft": "Plane-wave PAW DFT in our DFT code, with a cutoff of 510 eV (around which the plane waves fade out), the single k-point (0.25, 0.25), Gaussian smearing of 0.02 eV and a dipole correction. Each gas is one molecule in a box, at the same cutoff. Structures were converged on r²SCAN+rVV10's own forces, to 0.03 eV/Å unless a doubt says otherwise, by our optimiser, in which a learned potential only chooses the next point. Each energy is then a single point with a search for lower electronic states, magnetic ones included. The values in HSE06-D3(BJ), rev-vdW-DF2, RPBE and ωB97M-V are such single points on r²SCAN+rVV10's structures, and not those methods' own minima or saddles. RPBE has no dispersion term, so can put a state that dispersion binds, as it does a large adsorbed molecule, far too high.", "search": "Paths were searched with the potential PET-MAD (PET-MAD-S 1.6, learned from r²SCAN without spin), with D3(BJ) added. From 2 choices of reacting atoms it relaxed 112 poses with the bonds half made, tried to climb from 22 of them to saddles, and drove the bonds from 10 other starts, and found 11 paths, repeats included. The choices were of these sorts: the two bonds swap partners; the molecule's Si atom gives one of its own H atoms to the leaving group, and takes the surface's. 5 of the lowest paths were then tried in DFT. The record gives one that runs downhill from the gas if there is one, and otherwise the lowest, preferring those without side reactions. Each saddle has a negative curvature in DFT, and was followed down on both sides. A lower path, or another reaction altogether, may exist. Any barrier between the gas and the path's start wasn't searched for in DFT.", "clusters": "A value “on a cluster” is the slab's in ωB97M-V, plus the named method's less ωB97M-V's on H14Si5, which is cut from each structure around the reacting atoms, with H on its 8 cut bonds. A gas is its own cluster. Those runs are our DFT code's, all-electron and scalar-relativistic, with the functionals in x2c-TZVPPall with added diffuse functions, and with no counterpoise correction. CCSD(T) is on restricted Hartree–Fock orbitals, with a frozen core and frozen natural orbitals, in x2c-TZVPPall, and MP2 adds the step to x2c-QZVPPall with diffuse functions, without extrapolating. Whatever the cluster leaves out, such as most of a molecule's binding by dispersion, stays the hybrid's. As a test of the cut, the change from r²SCAN+rVV10 to ωB97M-V in the barrier differs by 0.01 eV between cluster and slab, or 1% of that value.", "zero_point_terms": "They are harmonic, from the vibrations of 11 atoms at and around the reacting bonds, with all the others held. Each is for r²SCAN+rVV10's own states, and needn't suit a method whose value is between others.", "warnings": "The optimiser's points go through the program's interface for dynamics, which can warn of a trajectory's energy whenever the search jumps to an unrelated structure. A real change of electronic state at a given structure shows against its single point, and is then listed as a doubt."}, "known_errors": ["This sort of step hasn't been checked against measurements. Where 17 of our saddles' energies from the gas were set against experiments, mostly for small molecules on silicon and metals, r²SCAN+rVV10 was off by 0.38 eV on average (70% of their mean size), and too low in 16. On the same structures the error was 0.30 eV (55%) in rev-vdW-DF2, 0.28 eV (51%) in RPBE.", "In 94 random steps of this kind, a second search with two to four times the tries found a path more than 0.1 eV lower, or one with no barrier, in 6, where barriers averaged 1.0 eV. Six slower ones hadn't ended, and neither search can find a mechanism that wasn't among its routes.", "On our structures, mostly of non-metals, VASP's single points repeated 133 of r²SCAN+rVV10's barriers to 0.008 eV on average (1% of their mean size), and 159 reaction energies to 0.012 eV (1%). A finer k-mesh moved such values by under 0.01 eV on average (under 1%), and by 0.17 eV at most.", "Energies are electronic ones, extrapolated to no smearing, with no zero-point, thermal or entropy terms and no spin–orbit coupling. They hold for this slab and coverage, and the slab's size wasn't varied for this case."], "reacting_bonds": {"site_and_mechanism": "the molecule's Si atom gives one of its own H atoms to the leaving group, and takes the surface's", "bonds_to_form": ["Si161–Si11", "Si161–H159", "H163–H162"], "bonds_to_break": ["Si161–H162", "Si161–H163", "Si11–H159"]}, "outcome": "One saddle was found on the path.", "values": [{"quantity": "barrier", "definition": "The energy of the saddle less that of the adsorbed complex. The path itself starts 0.06 eV above the latter, and no barrier between those two was calculated.", "eV": {"r²SCAN+rVV10": 2.41, "CCSD(T) on a cluster": 2.64, "HSE06-D3(BJ)": 2.48, "rev-vdW-DF2": 2.31, "RPBE": 2.21, "ωB97M-V": 2.58}, "agreement": "The slab's 4 methods with dispersion span 0.27 eV, or 11% of r²SCAN+rVV10's value.", "zero_point_term_to_add_eV": {"r²SCAN+rVV10": -0.12}}, {"quantity": "saddle's energy from the gas", "definition": "The energy of the saddle less that of the reactants apart. It's negative where the saddle lies below the gas's level.", "eV": {"r²SCAN+rVV10": 2.21, "CCSD(T) on a cluster": 2.37, "HSE06-D3(BJ)": 2.17, "rev-vdW-DF2": 2.09, "RPBE": 2.38, "ωB97M-V": 2.3}, "agreement": "The slab's 4 methods with dispersion agree on the sign, and span 0.21 eV, or 10% of r²SCAN+rVV10's value. RPBE, without dispersion, has the same sign as r²SCAN+rVV10.", "zero_point_term_to_add_eV": {"r²SCAN+rVV10": -0.08}}, {"quantity": "reverse barrier", "definition": "The energy of the saddle less that of the path's end.", "eV": {"r²SCAN+rVV10": 2.39, "CCSD(T) on a cluster": 2.54, "HSE06-D3(BJ)": 2.49, "rev-vdW-DF2": 2.33, "RPBE": 2.32, "ωB97M-V": 2.44}, "agreement": "The slab's 4 methods with dispersion span 0.16 eV, or 7% of r²SCAN+rVV10's value.", "zero_point_term_to_add_eV": {"r²SCAN+rVV10": -0.03}}, {"quantity": "largest rise", "definition": "Each method's own largest rise from one state to a later one, between the reactants and the products, among the states that it calculated. In r²SCAN+rVV10 it's from the adsorbed complex to the saddle.", "eV": {"r²SCAN+rVV10": 2.41, "CCSD(T) on a cluster": 2.64, "HSE06-D3(BJ)": 2.48, "rev-vdW-DF2": 2.31, "RPBE": 2.38, "ωB97M-V": 2.58}, "agreement": "The slab's 4 methods with dispersion span 0.27 eV, or 11% of r²SCAN+rVV10's value.", "zero_point_term_to_add_eV": {"r²SCAN+rVV10": -0.12}}, {"quantity": "adsorption energy", "definition": "The energy of the adsorbed complex less that of the reactants apart. It's negative where the gas binds, before it reacts. Only places near the reacting sites were searched.", "eV": {"r²SCAN+rVV10": -0.2, "CCSD(T) on a cluster": -0.27, "HSE06-D3(BJ)": -0.31, "rev-vdW-DF2": -0.21, "RPBE": 0.17, "ωB97M-V": -0.28}, "agreement": "The slab's 4 methods with dispersion agree on the sign, and span 0.11 eV, or 55% of r²SCAN+rVV10's value. RPBE, without dispersion, has the opposite sign to r²SCAN+rVV10.", "zero_point_term_to_add_eV": {"r²SCAN+rVV10": 0.04}}, {"quantity": "reaction energy", "definition": "The energy of the products apart less that of the reactants apart. It's negative where the step releases energy. The surface after was relaxed from this path's end, and may not be in its lowest form.", "eV": {"r²SCAN+rVV10": -0.17, "CCSD(T) on a cluster": -0.14, "HSE06-D3(BJ)": -0.28, "rev-vdW-DF2": -0.21, "RPBE": 0.01, "ωB97M-V": -0.09}, "agreement": "The slab's 4 methods with dispersion agree on the sign, and span 0.19 eV, or 112% of r²SCAN+rVV10's value.", "zero_point_term_to_add_eV": {"r²SCAN+rVV10": -0.1}}, {"quantity": "reaction energy before anything leaves", "definition": "The energy of the path's end less that of the reactants apart.", "eV": {"r²SCAN+rVV10": -0.19, "CCSD(T) on a cluster": -0.17, "HSE06-D3(BJ)": -0.32, "rev-vdW-DF2": -0.24, "RPBE": 0.07, "ωB97M-V": -0.13}, "agreement": "The slab's 4 methods with dispersion agree on the sign, and span 0.19 eV, or 100% of r²SCAN+rVV10's value. RPBE, without dispersion, has the opposite sign to r²SCAN+rVV10.", "zero_point_term_to_add_eV": {"r²SCAN+rVV10": -0.05}}, {"quantity": "desorption energy of what leaves", "definition": "The energy of the products apart less that of the path's end. It includes the surface's relaxation afterwards, and no barrier to it was searched for.", "eV": {"r²SCAN+rVV10": 0.02, "CCSD(T) on a cluster": 0.04, "HSE06-D3(BJ)": 0.04, "rev-vdW-DF2": 0.03, "RPBE": -0.06, "ωB97M-V": 0.04}, "agreement": "The slab's 4 methods with dispersion agree on the sign, and span 0.02 eV.", "zero_point_term_to_add_eV": {"r²SCAN+rVV10": -0.05}}], "rate_constants": {"about": "log₁₀ of rates in s⁻¹ over one saddle at one site, by harmonic transition-state theory. Each takes its method's energies, and r²SCAN+rVV10's quantum vibrations of the atoms that the zero-point terms cover, with those under 50 cm⁻¹ raised to that. The spread is that of the methods with dispersion. It isn't the whole error, since tunnelling, other paths, anharmonic motion and the other atoms' entropy are left out. None is given where a barrier is too low for the theory, or from a molecule that the method binds by under 3kT. They haven't been checked against measurements, and aren't rates of growth or etching.", "tables": [{"of": "From the gas over the saddle. It's for a free site and an ideal gas at 1 Torr, and holds while adsorbed molecules mostly desorb again. None is given where they would mostly fill the site.", "rates": [{"celsius": 400, "log10_per_second": {"r²SCAN+rVV10": -11.2, "CCSD(T) on a cluster": -12.4, "HSE06-D3(BJ)": -10.9, "rev-vdW-DF2": -10.3, "RPBE": -12.5, "ωB97M-V": -11.9}, "spread_in_decades": 2.1}, {"celsius": 600, "log10_per_second": {"r²SCAN+rVV10": -7.3, "CCSD(T) on a cluster": -8.2, "HSE06-D3(BJ)": -7.1, "rev-vdW-DF2": -6.6, "RPBE": -8.3, "ωB97M-V": -7.9}, "spread_in_decades": 1.6}, {"celsius": 800, "log10_per_second": {"r²SCAN+rVV10": -4.8, "CCSD(T) on a cluster": -5.5, "HSE06-D3(BJ)": -4.6, "rev-vdW-DF2": -4.3, "RPBE": -5.6, "ωB97M-V": -5.2}, "spread_in_decades": 1.2}, {"celsius": 1000, "log10_per_second": {"r²SCAN+rVV10": -3.1, "CCSD(T) on a cluster": -3.7, "HSE06-D3(BJ)": -2.9, "rev-vdW-DF2": -2.6, "RPBE": -3.8, "ωB97M-V": -3.4}, "spread_in_decades": 1.1}]}, {"of": "From the adsorbed complex over the saddle. The molecule can desorb instead, so this doesn't rank gases by how readily they react.", "rates": [{"celsius": 400, "log10_per_second": {"r²SCAN+rVV10": null, "CCSD(T) on a cluster": -5.4, "HSE06-D3(BJ)": -4.1, "rev-vdW-DF2": null, "RPBE": null, "ωB97M-V": -5.0}}, {"celsius": 600, "log10_per_second": {"r²SCAN+rVV10": null, "CCSD(T) on a cluster": -1.0, "HSE06-D3(BJ)": 0.0, "rev-vdW-DF2": null, "RPBE": null, "ωB97M-V": -0.6}}]}]}, "states": {"about": "All of these are r²SCAN+rVV10's, unless a key names another method. An atom's number is its place in the cell, and a bonded neighbour is any atom within about 1.3 times the sum of the covalent radii, which at a saddle can be a mere contact. Energies count from the surface before the step, with any arriving gas far away. An imaginary wavenumber is from DFT's curvature along a direction that the optimiser's model gave, so its size is a lower limit. Stiff vibrations are the harmonic ones above 1300 cm⁻¹, of the atoms around the reacting bonds alone. Bader's charges are left out where their basins were doubtful, and on a slab with covalent bonds between like atoms, where their signs can mislead. Löwdin's are on another scale, and are too positive by the electrons that their orbitals miss, as their mean shows. A slab's gap and edges are those of the whole thin slab at its k-points, surface states and underside included, so they aren't the material's own. Those points omit Γ, so they can overstate even the slab's gap, and serve only to compare states. Where a molecule has no bound empty level, its LUMO is a state of its box. The dipole is the whole cell's, and is positive where its positive end is on top.", "in_order": [{"state": "the surface before the step", "is": "a minimum", "lengths_Å": {"Si11–H159": 1.49}, "stiff_vibrations_per_cm": [2151, 2158], "bonded_neighbours_Å": {"Si11": "H159 1.49, Si23 2.37, Si27 2.37, Si12 2.42", "H159": "Si11 1.49"}, "loewdin_charges_e": {"Si11": 0.15, "H159": -0.04, "mean of all atoms": 0.04}, "gap_eV": {"r²SCAN+rVV10": 1.82, "HSE06-D3(BJ)": 2.27}, "band_edges_from_the_vacuum_eV": {"r²SCAN+rVV10": {"highest_filled": -5.42, "lowest_empty": -3.6}, "HSE06-D3(BJ)": {"highest_filled": -5.66, "lowest_empty": -3.39}}, "dipole_e_Å": 0.18}, {"state": "the arriving gas", "is": "a molecule of SiH₄", "lengths_Å": {"H163–H162": 2.42, "Si161–H162": 1.48, "Si161–H163": 1.48}, "stiff_vibrations_per_cm": [2237, 2242, 2243, 2244], "bonded_neighbours_Å": {"Si161": "H164 1.48, H163 1.48, H162 1.48, H165 1.48", "H162": "Si161 1.48", "H163": "Si161 1.48"}, "loewdin_charges_e": {"Si161": 0.56, "H162": -0.08, "H163": -0.08, "mean of all atoms": 0.05}, "homo_lumo_gap_eV": {"r²SCAN+rVV10": 8.81, "HSE06-D3(BJ)": 9.0}}, {"state": "the adsorbed complex", "is": "a minimum off the path, the lowest that was found with the gas whole, which may lie at another site", "energy_eV": -0.2, "lengths_Å": {"H163–H162": 2.42, "Si161–H162": 1.48, "Si161–H163": 1.49, "Si161–H154": 2.99, "Si161–H159": 2.99}, "stiff_vibrations_per_cm": [2152, 2160, 2213, 2232, 2237, 2243], "bonded_neighbours_Å": {"H154": "Si10 1.49", "H159": "Si11 1.49", "Si161": "H162 1.48, H165 1.48, H164 1.48, H163 1.49", "H162": "Si161 1.48", "H163": "Si161 1.49"}, "loewdin_charges_e": {"H154": -0.06, "H159": -0.06, "Si161": 0.53, "H162": -0.08, "H163": -0.11, "mean of all atoms": 0.04}, "gap_eV": {"r²SCAN+rVV10": 1.82, "HSE06-D3(BJ)": 2.27}, "dipole_e_Å": 0.18}, {"state": "the path's start", "is": "a minimum", "energy_eV": -0.14, "lengths_Å": {"Si161–Si11": 4.03, "Si161–H159": 3.01, "H163–H162": 2.42, "Si161–H162": 1.48, "Si161–H163": 1.48, "Si11–H159": 1.49}}, {"state": "the saddle", "is": "a saddle", "energy_eV": 2.21, "lengths_Å": {"Si161–Si11": 3.7, "Si161–H159": 2.8, "H163–H162": 1.15, "Si161–H162": 1.65, "Si161–H163": 1.52, "Si11–H159": 1.5}, "angles_deg": {"H162–Si161–Si11": 174, "H163–Si161–Si11": 144, "H159–Si11–Si161": 43, "H162–Si161–H159": 153, "H163–Si161–H159": 165, "Si11–H159–Si161": 116, "Si161–H162–H163": 63, "Si161–H163–H162": 75}, "imaginary_wavenumber_per_cm": 1057, "stiff_vibrations_per_cm": [1672, 2127, 2134, 2163, 2209, 2231], "bonded_neighbours_Å": {"Si11": "H159 1.50, Si27 2.37, Si23 2.38, Si12 2.42", "H159": "Si11 1.50", "Si161": "H165 1.48, H164 1.48, H163 1.52, H162 1.65", "H162": "Si161 1.65", "H163": "Si161 1.52"}, "loewdin_charges_e": {"Si11": 0.15, "H159": -0.06, "Si161": 0.13, "H162": 0.11, "H163": 0.08, "mean of all atoms": 0.04}, "gap_eV": {"r²SCAN+rVV10": 1.81, "HSE06-D3(BJ)": 2.26}, "dipole_e_Å": 0.22}, {"state": "the path's end", "is": "a minimum", "energy_eV": -0.19, "lengths_Å": {"Si161–Si11": 2.34, "Si161–H159": 1.49, "H163–H162": 0.74, "Si161–H162": 3.4, "Si161–H163": 3.74, "Si11–H159": 3.14}, "stiff_vibrations_per_cm": [2158, 2193, 2207, 2215, 4401], "bonded_neighbours_Å": {"Si11": "Si161 2.34, Si27 2.37, Si23 2.38, Si12 2.42", "H159": "Si161 1.49", "Si161": "H164 1.49, H165 1.49, H159 1.49, Si11 2.34", "H162": "H163 0.74", "H163": "H162 0.74"}, "loewdin_charges_e": {"Si11": 0.0, "H159": -0.07, "Si161": 0.4, "H162": 0.04, "H163": 0.03, "mean of all atoms": 0.04}, "gap_eV": {"r²SCAN+rVV10": 1.82, "HSE06-D3(BJ)": 2.27}, "dipole_e_Å": 0.18}, {"state": "the surface after the step", "is": "a minimum", "lengths_Å": {"Si161–Si11": 2.34, "Si161–H159": 1.49, "Si11–H159": 3.16}, "stiff_vibrations_per_cm": [2149, 2199, 2209, 2213], "bonded_neighbours_Å": {"Si11": "Si161 2.34, Si23 2.37, Si27 2.38, Si12 2.41", "H159": "Si161 1.49", "Si161": "H165 1.49, H164 1.49, H159 1.49, Si11 2.34"}, "loewdin_charges_e": {"Si11": 0.0, "H159": -0.07, "Si161": 0.41, "mean of all atoms": 0.04}, "gap_eV": {"r²SCAN+rVV10": 1.82, "HSE06-D3(BJ)": 2.27}, "band_edges_from_the_vacuum_eV": {"r²SCAN+rVV10": {"highest_filled": -5.42, "lowest_empty": -3.6}, "HSE06-D3(BJ)": {"highest_filled": -5.67, "lowest_empty": -3.4}}, "dipole_e_Å": 0.17}, {"state": "the leaving gas", "is": "a molecule of H₂", "lengths_Å": {"H163–H162": 0.74}, "stiff_vibrations_per_cm": [4430], "bonded_neighbours_Å": {"H162": "H163 0.74", "H163": "H162 0.74"}, "loewdin_charges_e": {"H162": 0.04, "H163": 0.04, "mean of all atoms": 0.04}, "homo_lumo_gap_eV": {"r²SCAN+rVV10": 10.91, "HSE06-D3(BJ)": 11.49}}]}, "structures": {"about": "Positions in Å of the reacting groups and the atoms that hold them, with the vacuum along +z. The slab is periodic in its plane, so two bonded atoms may be printed a cell apart. The minima and saddles are r²SCAN+rVV10's.", "the path's start": "Si11 8.55 7.81 14.87; Si12 10.96 7.81 14.88; Si23 7.92 5.85 13.69; Si27 7.92 9.76 13.67; H159 8.02 7.83 16.27; Si161 9.16 6.20 18.52; H162 9.73 5.41 19.64; H163 9.81 5.80 17.25; H164 7.70 5.95 18.43; H165 9.40 7.65 18.76", "the saddle": "Si11 8.55 7.82 14.87; Si12 10.97 7.81 14.89; Si23 7.92 5.85 13.70; Si27 7.92 9.76 13.67; H159 8.01 7.87 16.27; Si161 9.28 6.20 18.12; H162 9.53 5.62 19.65; H163 10.11 5.12 18.80; H164 7.86 5.89 18.44; H165 9.68 7.49 18.74", "the path's end": "Si11 8.53 7.81 14.89; Si12 10.95 7.80 14.88; Si23 7.92 5.85 13.68; Si27 7.93 9.75 13.66; H159 6.24 8.58 16.89; Si161 7.58 7.94 17.02; H162 9.98 5.96 18.38; H163 10.38 5.60 17.87; H164 7.40 6.60 17.63; H165 8.41 8.77 17.92"}, "run_times": ["relaxations with the learned potential PET-MAD and D3(BJ) (160 atoms): 24 s on 8 vCPUs (Intel Xeon).", "search for the step's paths with the learned potential PET-MAD and D3(BJ) (165 atoms): 3,836 s on 16 vCPUs (AMD EPYC).", "r²SCAN+rVV10 relaxation in our DFT code, with the learned potential PET-MAD choosing the steps, 5 runs (160 to 165 atoms): 170 to 279 s each on 16 vCPUs (Intel Xeon, Intel Xeon 6975P-C).", "r²SCAN+rVV10 single point in our DFT code, with a search for lower electronic states, 8 runs (160 to 165 atoms): 210 to 824 s each on 16 vCPUs (Intel Xeon, Intel Xeon 6975P-C).", "r²SCAN+rVV10 relaxation of a molecule in our DFT code, with the learned potential PET-MAD choosing the steps, 2 runs (2 to 5 atoms): 19 to 38 s each on 8 vCPUs (AMD EPYC, Intel Xeon).", "r²SCAN+rVV10 single point of a molecule in our DFT code, with a search for lower electronic states, 2 runs (2 to 5 atoms): 20 to 40 s each on 8 vCPUs (AMD EPYC, Intel Xeon).", "r²SCAN+rVV10 search for saddles and their ends in our DFT code, with the learned potential PET-MAD choosing the steps (165 atoms): 2,305 s on 16 vCPUs (Intel Xeon 6975P-C).", "rev-vdW-DF2 single point of a molecule in our DFT code, with a search for lower electronic states, 2 runs (2 to 5 atoms): 10 to 27 s each on 8 vCPUs (AMD EPYC, Intel Xeon).", "RPBE single point of a molecule in our DFT code, with a search for lower electronic states, 2 runs (2 to 5 atoms): 6 to 15 s each on 8 vCPUs (AMD EPYC, Intel Xeon).", "HSE06-D3(BJ) single point of a molecule in our DFT code, with a search for lower electronic states, 2 runs (2 to 5 atoms): 15 to 29 s each on 8 vCPUs (AMD EPYC, Intel Xeon).", "ωB97M-V single point of a molecule in our DFT code, with a search for lower electronic states, 2 runs (2 to 5 atoms): 37 to 79 s each on 8 vCPUs (AMD EPYC, Intel Xeon).", "rev-vdW-DF2 single point in our DFT code, with a search for lower electronic states (160 atoms): 180 s on 16 vCPUs (Intel Xeon Platinum 8488C).", "RPBE single point in our DFT code, with a search for lower electronic states (160 atoms): 97 s on 16 vCPUs (Intel Xeon 6975P-C).", "HSE06-D3(BJ) single point in our DFT code, with a search for lower electronic states (160 atoms): 573 s on 16 vCPUs (AMD EPYC).", "a run of our DFT code that needed more memory, 2 runs (160 to 163 atoms): 667 to 974 s each on 16 vCPUs (AMD EPYC 9R45).", "ωB97M-V single point in our DFT code, with a search for lower electronic states (160 atoms): 3,137 s on 32 vCPUs (Intel Xeon).", "rev-vdW-DF2 single points on 4 structures in our DFT code, with a search for lower electronic states (165 atoms): 701 s on 16 vCPUs (AMD EPYC 9755).", "RPBE single points on 4 structures in our DFT code, with a search for lower electronic states (165 atoms): 236 s on 16 vCPUs (AMD EPYC 9R45).", "HSE06-D3(BJ) single points on 4 structures in our DFT code, with a search for lower electronic states (165 atoms): 4,438 s on 16 vCPUs (Intel Xeon).", "ωB97M-V single points on 4 structures in our DFT code, with a search for lower electronic states (165 atoms): 5,702 s on 32 vCPUs (AMD EPYC).", "r²SCAN+rVV10 force constants by finite differences in our DFT code, 5 runs (160 to 165 atoms): 778 to 3,084 s each on 16 vCPUs (Intel Xeon, Intel Xeon 6975P-C).", "r²SCAN+rVV10 force constants by finite differences in our DFT code, 2 runs (2 to 5 atoms): 48 to 61 s each on 8 vCPUs (AMD EPYC, Intel Xeon).", "single points of a molecule or a capped cluster in HSE06-D3(BJ), ωB97M-V, r²SCAN+rVV10, in a triple-zeta basis, in our DFT code, 7 runs (2 to 19 atoms): 3 to 13 s each on 8 vCPUs (AMD EPYC, AMD EPYC 9755).", "CCSD(T) of a molecule or a capped cluster in a triple-zeta basis, with MP2 in a quadruple-zeta one, in our DFT code, 7 runs (2 to 19 atoms): 3 to 148 s each on 8 vCPUs (AMD EPYC, AMD EPYC 9755)."]}